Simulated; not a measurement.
{"formula": "NaBi(CO3)2", "space_group": "C2/c", "property": "relaxed structure and formation energy", "method": {"name": "r²SCAN", "program": "dft", "known_error": "On oxides and halides in our tests, it missed measured formation enthalpies by 0.07 eV per atom and volumes by 1% on average. Its competing phases and elements may have used any of our builds. Put on one zero, their energies agreed within 0.13 meV per atom in nine of ten, but about one magnetic run in fifty ended in another state."}, "notes": ["A learned potential took the relaxation's first steps, and DFT finished it. No distortion of lower symmetry was looked for, except any that an order of spins or orbitals brings, so the crystal may be unstable against one.", "The values with spin–orbit coupling rest on a further run, with no atom moved. All the others leave it out. In our tests on four compounds of Pb, formation energies lay 0.12 eV per atom below measured enthalpies on average without the coupling, and 0.03 below with it.", "The hull is built from a list of measured and predicted phases of these elements, in the same method. Most of those were relaxed by a learned potential and then loosely by DFT, which in a few left the potential's cell as it was.", "Without spin–orbit coupling, which lowers free atoms of Tl, Pb, Bi and Po, the cohesive energy is too high.", "A label such as O1 counts that element's sites, in the structure's order.", "With spin–orbit coupling a gap in r²SCAN is usually too narrow, so it needn't be nearer the real one than the gap without."], "caution": "Some of these results are doubtful; see the notes after them.", "values": {"formation_energy_eV_per_atom": -1.577, "energy_above_hull_meV_per_atom": 21, "cohesive_energy_eV_per_atom": 5.14, "band_gap_eV": 4.53, "gap_is_direct": false, "least_direct_gap_eV": 4.58, "density_g_per_cm3": 4.72, "volume_Å3_per_atom": 12.38, "magnetic_order": "none", "formation_energy_with_spin_orbit_eV_per_atom": -1.525, "band_gap_with_spin_orbit_eV": 3.73, "least_direct_gap_with_spin_orbit_eV": 3.79, "dimensions_of_bonding": 3, "is_polar": false, "nearest_neighbours_Å": {"C–O": 1.28, "Bi–O": 2.3, "Na–O": 2.38}, "neighbours": {"Na": "8 O at 2.38 to 2.66 Å", "Bi": "8 O (6 at 2.30 to 2.53 and 2 at 2.93 Å) [2 more O at 3.26 Å]", "C": "3 O (1 at 1.28 and 2 at 1.29 Å)", "O1": "1 C at 1.29 Å, 1 Bi at 2.30 Å and 2 Na at 2.57 and 2.64 Å", "O2": "1 C at 1.29 Å, 1 Bi at 2.35 Å and 1 Na at 2.38 Å", "O3": "1 C at 1.28 Å, 2 Bi at 2.53 and 2.93 Å and 1 Na at 2.66 Å"}, "shortest_distances_of_other_pairs_Å": {"Bi–C": 2.96, "Na–Na": 3.63, "Na–Bi": 3.92}, "lowest_mixture_of_other_formulas": [{"formula": "Na3Bi(CO3)3", "space_group": "Ama2", "share_of_atoms": 0.533, "formation_energy_eV_per_atom": -1.716, "structure_is_by_analogy": true}, {"formula": "Bi2(CO3)3", "space_group": "I2_13", "share_of_atoms": 0.467, "formation_energy_eV_per_atom": -1.429, "structure_is_by_analogy": true}], "energy_above_that_mixture_meV_per_atom": 5}, "structure": {"cell": {"a": 8.91, "b": 9.241, "c": 6.335, "beta": 108.29}, "sites": [["Na", "4e", 0, 0.0962, 0.25], ["Bi", "4e", 0, 0.6544, 0.25], ["C", "8f", 0.236, 0.381, 0.1946], ["O", "8f", 0.1258, 0.1467, 0.6667], ["O", "8f", 0.1387, 0.2763, 0.116], ["O", "8f", 0.1998, 0.4894, 0.6287]], "relaxed_in": "r²SCAN", "before_relaxation": {"source": "a calculated one from the Alexandria database", "space_group": "C2/c", "cell": {"a": 8.558, "b": 10.009, "c": 6.56, "beta": 106.98}, "sites": [["Na", "4e", 0, 0.1335, 0.25], ["Bi", "4e", 0, 0.6526, 0.25], ["C", "8f", 0.2492, 0.3934, 0.2361], ["O", "8f", 0.1209, 0.1643, 0.6391], ["O", "8f", 0.1319, 0.3195, 0.119], ["O", "8f", 0.2413, 0.478, 0.7354]]}}, "notes_on_the_results": {"notes": ["The crystal's relaxation moved far from the starting structure.", "Through its 8 O, Na shares edges with 2 Na, 3 Bi and 2 C, and corners with 4 Bi and 4 C. Through its 8 O, Bi shares edges with 3 Na, 2 Bi and 2 C, and corners with 4 Na and 4 C. Through its 3 O, C shares edges with 1 Na and 1 Bi, and corners with 2 Na and 2 Bi.", "The formation energy is relative to bcc Na, rhombohedral Bi, graphite and O₂ molecules.", "The crystal lies 21 meV per atom above another structure of this formula, one from our own calculations in space group P2_1. That structure has a formation energy of −1.598 eV per atom and 12.2 Å³ per atom, and is listed with 20 atoms in its primitive cell. On its own mesh of k-points, that structure's gap is 4.6 eV in r²SCAN.", "No moments survive from a start with parallel spins.", "The band gap is indirect, from the zone-boundary point k = (0.5, 0.5, 0) to the zone-boundary point k = (0, 1, 0). The least direct gap lies at the zone-boundary point k = (0, 1, 0). Here k is in the reciprocal axes of the conventional cell.", "Without spin–orbit coupling, a wide gap in r²SCAN of an oxide of Bi is typically within about 10% of the measured edge of absorption."]}, "run_times": {"relaxation_and_ground_state": ["The learned potential PET-MAD, first guess at the structure, which DFT may not use (20 atoms): 16 s on 4 vCPUs (Intel Xeon).", "r²SCAN single point, 2 runs (20 atoms): 5 s (3×3×3 k-mesh) and 18 s (40 k-points, spin-polarised) on 4 vCPUs.", "r²SCAN single point (20 atoms, 160 k-points): 7 s on 16 vCPUs (AMD EPYC).", "r²SCAN relaxation (20 atoms, 40 k-points, 12 steps): 19 s on 16 vCPUs (AMD EPYC).", "r²SCAN single point with band energies, 2 runs (20 atoms, 40 k-points): 9 s (bands at 106 k-points) and 10 s (bands at 47 k-points) on 16 vCPUs (AMD EPYC).", "r²SCAN single point with band energies (20 atoms, 40 k-points, bands at 15 k-points): 8 s on 4 vCPUs (AMD EPYC).", "r²SCAN+SOC single point with band energies, 2 runs (20 atoms, 3×3×3 k-mesh): 10 s (bands at 11 k-points) and 14 s (with a search for the band edges over many further k-points) on 16 vCPUs (AMD EPYC).", "Together these used 22 vCPU-minutes."]}}